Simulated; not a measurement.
{"formula": "CuAuO2", "space_group": "I4_122", "property": "relaxed structure and formation energy", "method": {"name": "r²SCAN", "program": "our DFT code", "known_error": "On oxides and halides in our tests, it missed measured formation enthalpies by 0.07 eV per atom and volumes by 1% on average. Its competing phases and elements may have used any of our builds. Put on one zero, their energies agreed within 0.13 meV per atom in nine of ten, but about one magnetic run in fifty ended in another state."}, "notes": ["A learned potential took the relaxation's first steps, and DFT finished it. No distortion of lower symmetry was looked for, except any that an order of spins or orbitals brings, so the crystal may be unstable against one.", "The values with spin–orbit coupling rest on a further run, with no atom moved and the spins started along c. All the others leave it out. In our tests on six compounds, our DFT code and VASP differed by 0.01 eV per atom on average in the coupling's effect on the formation energy.", "The hull is built from a list of measured and predicted phases of these elements, in the same method. Most of those were relaxed by a learned potential and then loosely by DFT, which in a few left the potential's cell as it was.", "In our tests the cohesive energies of 22 transition metals missed by 0.4 eV per atom on average, and a compound carries its elements' errors in proportion.", "The states at the Fermi level are averaged over about 0.1 eV.", "The formation energy is relative to fcc Cu, fcc Au and O₂ molecules.", "r²SCAN binds monovalent Cu in oxides too weakly against divalent Cu and the metal, by about 0.1 eV for each Cu atom in our test against measurement. So it makes Cu₂O unstable against CuO and Cu, though the real one is stable.", "Without a U, r²SCAN can turn an insulating oxide or halide with moments into a metal.", "r²SCAN can give a metal moments that are too large, or that the real one lacks, and can choose the wrong order."], "caution": "Some of these results are doubtful; see the notes after them.", "structure": {"cell": {"a": 4.386, "c": 10.628}, "sites": [["Cu", "4a", 0, 0, 0], ["Au", "4b", 0, 0, 0.5], ["O", "8f", 0.2273, 0.25, 0.125]], "relaxed_in": "r²SCAN", "before_relaxation": {"source": "a calculated one from the Alexandria database", "space_group": "I4_122", "cell": {"a": 4.469, "c": 10.669}, "sites": [["Cu", "4a", 0, 0, 0], ["Au", "4b", 0, 0, 0.5], ["O", "8f", 0.2267, 0.25, 0.125]]}}, "values": {"formation_energy_eV_per_atom": -0.337, "energy_above_hull_meV_per_atom": 152, "cohesive_energy_eV_per_atom": 3.59, "band_gap_eV": 0.0, "states_at_fermi_level_per_eV_per_atom": 0.36, "unenhanced_sommerfeld_coefficient_mJ_per_K2_per_mol_of_atoms": 0.86, "density_g_per_cm3": 9.5, "volume_Å3_per_atom": 12.78, "magnetic_order": "ferrimagnetic", "kind_of_order_is_decided_in_this_method": false, "net_moment_μB_per_formula_unit": 0.08, "formation_energy_with_spin_orbit_eV_per_atom": -0.348, "band_gap_with_spin_orbit_eV": 0.0, "dimensions_of_bonding": 3, "is_polar": false, "nearest_neighbours_Å": {"Cu–O": 1.99, "Au–O": 2.1}, "neighbours": {"Cu": "4 O at 1.99 Å [CuO₄ square, angles 84 to 96°]", "Au": "4 O at 2.10 Å [AuO₄ square, angles 79 to 101°]", "O": "2 Cu at 1.99 Å and 2 Au at 2.10 Å"}, "shortest_distances_of_other_pairs_Å": {"Cu–Au": 3.1, "Cu–Cu": 3.45, "Au–Au": 3.45}, "lowest_mixture_of_other_formulas": [{"formula": "CuO", "space_group": "C2/c", "share_of_atoms": 0.5, "formation_energy_eV_per_atom": -0.771, "structure_is_from": "the Materials Project"}, {"formula": "Au2O3", "space_group": "Fdd2", "share_of_atoms": 0.417, "formation_energy_eV_per_atom": -0.144, "structure_is_from": "the Materials Project"}, {"formula": "Au", "share_of_atoms": 0.083}], "energy_above_that_mixture_meV_per_atom": 109}, "notes_on_the_results": {"notes": ["Another order lies about as low in the rougher runs, and the net moment is small, so the kind of order isn't decided.", "Through its 4 O, Cu shares edges with 2 Au, and corners with 4 Cu (Cu–O–Cu 120°) and 4 Au. Through its 4 O, Au shares edges with 2 Cu, and corners with 4 Cu and 4 Au (Au–O–Au 110°).", "The crystal lies 152 meV per atom above another structure of this formula, one built by analogy with a form of AgCuO₂, in space group P6_3/mmc. That structure has a formation energy of −0.488 eV per atom and 11.7 Å³ per atom, and is listed with 8 atoms in its primitive cell. On its own mesh of k-points, that structure's gap is zero in r²SCAN (a full calculation may find another magnetic order, and a gap that differs by about 1 eV).", "Its states at the Fermi level have no value with spin–orbit coupling, since the ground state and the further runs with it and without it don't all have the same net moment, which may or may not be the coupling's doing."]}, "run_times": {"relaxation_and_ground_state": ["The learned potential PET-MAD, first guess at the structure, which DFT may not use (8 atoms): 16 s on 4 vCPUs (AMD EPYC).", "Our DFT code, r²SCAN single point, 13 runs: from 6 s (8 atoms, 200 k-points, light settings) to 36 s (8 atoms, 1,024 k-points, spin-polarised) on 4 vCPUs (Intel Xeon), summing to 3.6 min.", "Our DFT code, r²SCAN single point, 7 runs (16 atoms, spin-polarised): from 11 s (128 k-points, light settings) to 51 s (512 k-points) on 16 vCPUs (Intel Xeon), summing to 2.5 min.", "Our DFT code, r²SCAN relaxation, 2 runs (spin-polarised): 23 s (8 atoms, 400 k-points, 7 steps) and 48 s (16 atoms, 240 k-points, 6 steps) on 16 vCPUs (Intel Xeon).", "Our DFT code, r²SCAN single point with band energies, 2 runs (8 atoms, 1,024 k-points, spin-polarised): 33 s (bands at 199 k-points) and 45 s (bands at 33 k-points) on 16 vCPUs (Intel Xeon).", "Our DFT code, r²SCAN single point with band energies (8 atoms, 1,024 k-points, bands at 17 k-points, spin-polarised): 36 s on 4 vCPUs (Intel Xeon).", "Our DFT code, r²SCAN single point with density of states (8 atoms, 243 k-points, 1,944-point k-mesh for the density of states, spin-polarised): 23 s on 16 vCPUs (Intel Xeon).", "Our DFT code, r²SCAN+SOC single point with density of states (8 atoms, 243 k-points, 1,944-point k-mesh for the density of states): 46 s on 16 vCPUs (Intel Xeon).", "Together these used 1.9 vCPU-hours."]}}